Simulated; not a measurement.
{"formula": "CsKTl2Cl4", "space_group": "P2/m", "property": "band gap", "method": {"name": "HSE06, without phonons or spin–orbit coupling, but for the values that name the coupling", "program": "dft", "known_error": "In our tests on ten halides of Tl or Pb, HSE06 without spin–orbit coupling missed the measured gap by 0.3 eV on average, either way."}, "notes": ["The change that spin–orbit coupling makes to the gap is from HSE06 made self-consistent with it.", "In our tests on five halides of Tl or Pb, HSE06's gap with the coupling was 0.4 to 1.0 eV narrower than the measured one.", "Coordinates of k are in the reciprocal axes of the conventional cell."], "values": {"band_gap_eV": 4.13, "gap_type": "indirect", "valence_top_at": "zone-boundary point k = (0, 0.5, 0.5)", "conduction_bottom_at": "zone-boundary point k = (0.5, 0, 0)", "least_direct_gap_eV": 4.27, "least_direct_gap_at": "zone-boundary point k = (0.5, 0, 0)", "band_gap_with_spin_orbit_eV": 3.93, "least_direct_gap_with_spin_orbit_eV": 4.07}, "structure": {"cell": {"a": 7.915, "b": 4.579, "c": 7.992, "beta": 109.39}, "sites": [["Cs", "1a", 0, 0, 0], ["K", "1f", 0, 0.5, 0.5], ["Tl", "1e", 0.5, 0.5, 0], ["Tl", "1g", 0.5, 0, 0.5], ["Cl", "2m", 0.2512, 0, 0.7379], ["Cl", "2n", 0.261, 0.5, 0.2676]], "relaxed_in": "r²SCAN+rVV10", "starting_structure": "a calculated one from the Alexandria database"}, "ground_state": {"method": "r²SCAN+rVV10", "program": "dft", "energy_above_hull_meV_per_atom": 49, "band_gap_eV": 3.51, "band_gap_with_spin_orbit_eV": 3.3, "magnetic_order": "none"}, "run_times": {"this_property": ["HSE06 single point with band energies, 2 runs (8 atoms): 9 s (16 k-points, bands at 3 k-points) and 14 s (18 k-points, bands at 1 k-point) on 16 vCPUs (Intel Xeon).", "HSE06+SOC single point with band energies (8 atoms, 18 k-points, bands at 1 k-point): 18 s on 16 vCPUs (AMD EPYC).", "Together these used 11 vCPU-minutes."]}}